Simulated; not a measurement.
{"formula": "SrLaSbTe", "space_group": "R3m", "property": "point defect", "of": {"defect": "Mg on La's site"}, "method": {"name": "HSE06 supercell at one k-point, with the atoms held where r²SCAN+rVV10 left them after a search in PBEsol, and corrected for its size", "program": "VASP 6.6.1, with our DFT code for the band gap and the permittivities, and pydefect 0.10.1 for the correction"}, "notes": ["Charges from +1 to −1 were calculated, in a supercell of 48 atoms whose images lie 12.4 Å apart. There, at one mean-value k-point, away from Γ, VASP relaxed eight defect structures with PBEsol, and then, with r²SCAN+rVV10, the best at each charge that the defect held. A relaxation stops, often at its first step in the second functional, once it is predicted to gain under 4 meV more in the first or 8 meV in the second, and that gain is counted. One that runs out of steps may have up to 50 meV left. The size correction (after Kumagai and Oba) uses a static permittivity of 14.7 to 19.0 by axis.", "Only the nearest neighbours are listed, so longer bonds may be left out.", "A shallow level's depth isn't the hybrid's own, since the model takes its mass and permittivity from the study in r²SCAN.", "The remaining notes are on the crystal's structure and ground state.", "Without spin–orbit coupling, a narrow gap in r²SCAN+rVV10 of a compound of Sb, Te, Hg or Tl can be too wide as well as too narrow.", "With spin–orbit coupling a gap in r²SCAN+rVV10 is usually too narrow, so it needn't be nearer the real one than the gap without."], "caution": "Some of these results are doubtful; see the notes after them.", "structure": {"cell": {"a": 4.674, "c": 22.954}, "sites": [["Sr", "3a", 0, 0, 0], ["La", "3a", 0, 0, 0.4928], ["Sb", "3a", 0, 0, 0.7514], ["Te", "3a", 0, 0, 0.2448]], "relaxed_in": "r²SCAN+rVV10", "starting_structure": "a calculated one from the Alexandria database"}, "values": {"host_band_gap_eV": 0.91, "stable_charges": [0, -1], "transition_levels": [{"charges": "0/-1", "above_valence_band_eV": 0.03, "below_conduction_band_eV": 0.89, "kind": "shallow acceptor"}]}, "ground_state": {"method": "r²SCAN+rVV10", "program": "our DFT code", "energy_above_hull_meV_per_atom": 66, "magnetic_order": "none"}, "notes_on_the_results": {"notes": ["VASP then ran HSE06 on two of the defect's structures and on the perfect cell, with the atoms held. Those are the states that were stable in r²SCAN or might become so, and the hybrid hasn't tested any other charge. The valence-band top is the perfect cell's highest level, moved by r²SCAN's step from its k-point to the true top, and the gap of 0.9 eV is HSE06's by our DFT code. These values leave out spin–orbit coupling, which narrows the ground state's gap by 0.20 eV.", "As the Fermi level rises through the gap, the defect's charge goes from 0 to −1. (0/−1) is shallow: no deeper state of its hole was found, and a hydrogen-like model with a calculated band mass of 0.58 free-electron masses binds it by roughly 0.026 eV. No positive state was found to be stable in the gap.", "Counting from the valence-band top, the study from r²SCAN+rVV10's energies, in the same gap, has (0/−1) shallow, about 0.026 eV from the valence-band top by a hydrogen-like model.", "At a charge of −1, it has 3 Sb at 2.87 Å, where La had 3 Sb at 3.20 Å and 3 Te at 3.34 Å (of which 3 Te are now 3.77 to 3.81 Å away), and lies 0.7 Å off the site.", "In HSE06 some of the charge is in a band at a charge of 0, so that state is left out.", "Much of the conduction-band bottom lies on La, whose 4f levels r²SCAN+rVV10 misplaces, so the defect's levels are less sure than usual.", "These further numbers aren't settled. A state at a charge of 0 isn't counted, since some of the charge is in a band. If it is counted, then by HSE06's own states, at 0 and −1, (0/−1) lies 0.01 eV inside the valence band. The energy of so spread a hole depends on the cell. At its one k-point, the perfect crystal's highest filled level lies 0.19 eV below the valence-band top, and the hole gains up to 0.08 eV by exchange with itself."], "on_the_method": {"known_error": "Only two deep acceptors' levels were checked, which were 0.06 and 0.13 eV deeper than measured."}}, "run_times": {"this_property": ["Our DFT code, r²SCAN single point, 2 runs (4 atoms): 5 s (64 k-points) and 9 s (256 k-points) on 4 vCPUs (AMD EPYC).", "Our DFT code, r²SCAN single point with band energies, 3 runs (4 atoms): from 6 s (108 k-points, bands at 4 k-points) to 13 s (196 k-points, bands at 98 k-points) on 4 vCPUs (AMD EPYC), summing to 27 s.", "Our DFT code, HSE06 single point (4 atoms, 108 k-points): 15 s on 16 vCPUs (AMD EPYC).", "Our DFT code, r²SCAN DFPT Γ-point phonons, permittivity and Born charges with their ground state (4 atoms, 196 k-points, further k-points of its own for the field's response): 38 s on 16 vCPUs (AMD EPYC).", "pydefect, finite-size charge corrections, 8 runs: 2 to 3 s each on 4 vCPUs (AMD EPYC), summing to 19 s.", "Its runs, timed or not, include those on the perfect crystal, and the semilocal search for the defect's structures."]}}